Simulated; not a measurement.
{"formula": "YPd2Ga2", "space_group": "I4/mmm", "property": "Bader charges", "method": {"name": "r²SCAN, with Bader's analysis of the density", "program": "our DFT code", "known_error": "In our tests on over 100 crystals, our DFT code's and VASP's mean charges of an element differed by 0.01 e in the median, and by about 0.3 e at most, in perchlorates, where our DFT code's match a calculation with all the electrons."}, "notes": ["A Bader charge is not an oxidation state: in a salt it's usually smaller, and in an alloy it also counts how the atoms share the space.", "Our own script averages the atoms' charges, and gives any maximum of the density on a bond between two like atoms of a non-metal or metalloid to those atoms.", "Electrons between the atoms, as in an electride, count as an atom's unless the density has a maximum there."], "caution": "The crystal's structure or ground state is in some doubt; see the notes after the results.", "values": {"mean_charges_e": {"Y": 1.77, "Pd": -0.79, "Ga": -0.09}, "mean_basin_volumes_Å3": {"Y": 16.3, "Pd": 20.4, "Ga": 16.9}}, "structure": {"cell": {"a": 4.169, "c": 10.468}, "sites": [["Y", "2a", 0, 0, 0], ["Pd", "4d", 0, 0.5, 0.25], ["Ga", "4e", 0, 0, 0.3812]], "relaxed_in": "r²SCAN", "starting_structure": "a calculated one from the Alexandria database"}, "ground_state": {"method": "r²SCAN", "program": "our DFT code", "energy_above_hull_meV_per_atom": 32, "magnetic_order": "none"}, "notes_on_the_results": {"notes": ["The remaining notes are on the crystal's structure and ground state.", "Another structure of this formula, one built by analogy with a form of CePd₂Ga₂, in space group P4/nmm, lies 14 meV per atom below the crystal."]}, "run_times": {"this_property": ["Our DFT code, r²SCAN single point with Bader charges (5 atoms, 972 k-points): 15 s on 4 vCPUs (AMD EPYC)."]}}